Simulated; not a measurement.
{"formula": "Cd2TeSe", "space_group": "I-42d", "property": "point defect", "of": {"defect": "N on Se's site"}, "method": {"name": "HSE06 supercell at one k-point, with the atoms held where r²SCAN+rVV10 left them after a search in PBEsol, and corrected for its size", "program": "VASP 6.6.1, with our DFT code for the band gap and the permittivities, and pydefect 0.10.1 for the correction", "known_error": "Only two deep acceptors' levels were checked, which were 0.06 and 0.13 eV deeper than measured."}, "notes": ["Charges from +3 to −1 were calculated, in a supercell of 48 atoms whose images lie 11.8 Å apart. There, at one mean-value k-point, away from Γ, VASP relaxed 14 defect structures with PBEsol, and then, with r²SCAN+rVV10, the best at each charge that the defect held. A relaxation stops, often at its first step in the second functional, once it is predicted to gain under 4 meV more in the first or 8 meV in the second, and that gain is counted. One that runs out of steps may have up to 50 meV left. The size correction (after Kumagai and Oba) uses a static permittivity of 10.3.", "Only the nearest neighbours are listed, so longer bonds may be left out.", "A shallow level's depth isn't the hybrid's own, since the model takes its mass and permittivity from the study in r²SCAN.", "The remaining notes are on the crystal's structure and ground state.", "Without spin–orbit coupling, a narrow gap in r²SCAN+rVV10 of a compound of Sb, Te, Hg or Tl can be too wide as well as too narrow.", "With spin–orbit coupling a gap in r²SCAN+rVV10 is usually too narrow, so it needn't be nearer the real one than the gap without."], "caution": "Some of these results are doubtful; see the notes after them.", "values": {"host_band_gap_eV": 1.47, "stable_charges": [0, -1], "transition_levels": [{"charges": "0/-1", "above_valence_band_eV": 0.05, "below_conduction_band_eV": 1.42, "kind": "shallow acceptor"}]}, "structure": {"cell": {"a": 6.308, "c": 12.609}, "sites": [["Cd", "8d", 0.2721, 0.25, 0.125], ["Te", "4a", 0, 0, 0], ["Se", "4b", 0, 0, 0.5]], "relaxed_in": "r²SCAN+rVV10", "starting_structure": "a calculated one from the Alexandria database"}, "ground_state": {"method": "r²SCAN+rVV10", "program": "our DFT code", "energy_above_hull_meV_per_atom": 7, "magnetic_order": "none"}, "notes_on_the_results": {"notes": ["VASP then ran HSE06 on two of the defect's structures and on the perfect cell, with the atoms held. Those are the states that were stable in r²SCAN or might become so, and the hybrid hasn't tested any other charge. The valence-band top is the perfect cell's highest level, moved by r²SCAN's step from its k-point to the true top, and the gap of 1.5 eV is HSE06's by our DFT code. These values leave out spin–orbit coupling, which narrows the ground state's gap by 0.19 eV.", "As the Fermi level rises through the gap, the defect's charge goes from 0 to −1. (0/−1) is shallow: no deeper state of its hole was found, and a hydrogen-like model with a calculated band mass of 0.41 free-electron masses binds it by roughly 0.052 eV. No positive state was found to be stable in the gap.", "Counting from the valence-band top, the study from r²SCAN+rVV10's energies, in the same gap, has (0/−1) shallow, about 0.052 eV from the valence-band top by a hydrogen-like model.", "At a charge of −1, it has 4 Cd at 2.18 Å, where Se had 4 Cd at 2.65 Å.", "In HSE06 some of the charge is in a band at a charge of 0, so that state is left out.", "These further numbers aren't settled. A state at a charge of 0 isn't counted, since some of the charge is in a band. If it is counted, then by HSE06's own states, at 0 and −1, (0/−1) lies 0.13 eV above the valence-band top. The energy of so spread a hole depends on the cell. At its one k-point, the perfect crystal's highest filled level lies 0.14 eV below the valence-band top, and the hole gains up to 0.09 eV by exchange with itself."]}, "run_times": {"this_property": ["Our DFT code, r²SCAN single point, 2 runs (8 atoms): 8 s (36 k-points) and 12 s (147 k-points) on 4 vCPUs (AMD EPYC).", "Our DFT code, r²SCAN single point with band energies, 3 runs (8 atoms): from 8 s (75 k-points, bands at 4 k-points) to 13 s (36 k-points, bands at 39 k-points) on 4 vCPUs (AMD EPYC), summing to 30 s.", "Our DFT code, HSE06 single point (8 atoms, 75 k-points): 37 s on 16 vCPUs (AMD EPYC).", "Our DFT code, r²SCAN DFPT Γ-point phonons, permittivity and Born charges with their ground state (8 atoms, 5×5×5 k-mesh, 7×7×7 k-mesh for the density and further k-points of its own for the field's response): 2.1 min on 16 vCPUs (AMD EPYC).", "pydefect, finite-size charge corrections, 16 runs: 2 to 3 s each on 4 vCPUs, summing to 33 s.", "Its runs, timed or not, include those on the perfect crystal, and the semilocal search for the defect's structures."]}}